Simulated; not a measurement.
{"formula": "CaV4O10", "space_group": "Pmm2", "property": "vacancy", "of": {"defect": "O vacancy", "site": ["O", "2g", 0, 0.35, 0.8939], "charge": 0}, "method": {"name": "r²SCAN+U (U = 1 eV on V) supercell, relaxed in a fixed cell", "program": "dft", "known_error": ""}, "notes": ["It is in an antiferromagnetic supercell of 120 atoms that repeats every 12.0 Å.", "With a U, the energy of elemental O has a shift that is fitted to measured formation enthalpies.", "In the compound the chemical potential of O is at most its element's, and wherever it is lower, the vacancy costs less by as much.", "Only the neutral defect was calculated, though in a crystal with a gap a charged one may cost less.", "An element's sites are numbered in the order in which the structure lists them.", "The remaining notes are on the crystal's structure and ground state.", "r²SCAN+U can choose the wrong magnetic order, or give one to a crystal that really has none.", "A U can give moments to a compound with one d electron that really has none, as it does the metal SrVO₃, and VO₂, whose ions really pair.", "With a U, an order of the d orbitals can distort a crystal far more than it really does."], "caution": "Some of these results are doubtful; see the notes after them.", "structure": {"cell": {"a": 3.578, "b": 11.288, "c": 4.811}, "sites": [["Ca", "1a", 0, 0, 0], ["V", "2g", 0, 0.3491, 0.2209], ["V", "2h", 0.5, 0.1553, 0.4619], ["O", "1b", 0, 0.5, 0.3258], ["O", "1c", 0.5, 0, 0.31], ["O", "2g", 0, 0.1768, 0.3202], ["O", "2g", 0, 0.35, 0.8939], ["O", "2h", 0.5, 0.1276, 0.798], ["O", "2h", 0.5, 0.3217, 0.3333]], "relaxed_in": "r²SCAN+U (U = 1 eV on V)", "starting_structure": "a calculated one from the Alexandria database"}, "values": {"formation_energy_with_its_atom_put_in_its_element_eV": 2.05, "element_as": "O₂'s fitted energy", "change_of_net_moment_muB": 2.0}, "ground_state": {"method": "r²SCAN+U", "program": "dft", "energy_above_hull_meV_per_atom": 39, "magnetic_order": "antiferromagnetic"}, "notes_on_the_results": {"notes": ["Those differ slightly, which adds to the error of any difference between the runs, and can by itself fail a check.", "Of the sites that DFT relaxed, the cheapest is O4.", "The atom was taken from O6, but on relaxing, a neighbour on O4 moves into its place.", "The crystal's gap in r²SCAN+U is 0.32 eV, and the vacancy leaves no level deep in it, and no free electrons or holes. Its filled levels lie in the valence band or near it, so any electrons that it frees lie that low, which doesn't rule out a deep donor.", "Taken as a simple anion's, the vacancy frees two electrons. A U can hold them on single atoms, so relaxations were started with them on chosen atoms, and with none chosen. In the lowest, they go mainly to 1 V at 1.9 Å and 1 V at 4.6 Å from the empty site. The moment within those atoms' spheres is 0.7 to 1.2 μB, against 0.0 in the crystal. Of the three starts, two ended in that state. The start with none chosen ended with them on 1 V at 4.2 Å and 1 V at 5.9 Å, at about the same energy. Other placements may be lower.", "A learned potential (PET-OMat) gave DFT its first guesses. It also pushed the atoms around this vacancy to look for other minima, and the lowest that it reached in that way led DFT to the same energy as another starting structure. Also relaxed: O2 from a pushed guess, 1.42 eV higher (its largest move is V's 1.39 Å and its shortest new contact is O–V at 1.88 Å); O2 from its first guess, 1.66 eV higher (its largest move is V's 1.23 Å and its shortest new contact is O–V at 2.01 Å). Further sites were relaxed only with that potential, which puts O3 higher, though it can misrank them, but can't rule out O1 and O5.", "The remaining notes are on the crystal's structure and ground state.", "The crystal's relaxation began in space group Amm2 with 15 atoms in the primitive cell, and didn't keep that symmetry.", "Learned potentials relaxed some other structures of this formula and put them higher, and DFT didn't calculate them, so one may still be lower."]}, "run_times": {"this_property": ["The learned potential PET-OMat, relaxations of a supercell with a vacancy (119 atoms, 6 defect positions): 6.2 min on 16 vCPUs (AMD EPYC).", "r²SCAN+U relaxation in a fixed cell, 12 runs (8 k-points, spin-polarised): from 3.2 min (120 atoms, 6 steps) to 29 min (119 atoms, 29 steps) on 16 vCPUs (AMD EPYC), summing to 3.4 h.", "r²SCAN+U single point, 3 runs (spin-polarised): from 52 s (30 atoms, 32 k-points) to 6.6 min (119 atoms, 30 k-points) on 16 vCPUs (AMD EPYC), summing to 8.4 min.", "r²SCAN+U relaxation in a fixed cell (119 atoms, 8 k-points, spin-polarised, 17 steps): 1.7 h on 16 vCPUs (AMD EPYC).", "Together these used 85 vCPU-hours.", "Its runs, timed or not, include those on the perfect crystal, but not any shared ones behind its element's energy."]}}